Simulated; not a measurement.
{"subject": "Segregation of B as an interstitial to the coincidence interface of Al3Sc(111) with N-terminated WC-type TaN(0001)", "series": ["Guests as interstitials at the coincidence interface of Al3Sc(111) with N-terminated WC-type TaN(0001), in which the guest changes", "B as an interstitial at the interfaces of Al3Sc (L12), in which the other material or the faces that meet changes"], "method": "Plane-wave PAW r²SCAN, at a cutoff of 510 eV, with no spin–orbit coupling, zero-point energy or entropy. The periodic cell has 156 sites and one guest for every 0.87 nm² of the interface, 10.0 Å from its images. Its size is fixed, and its second interface, whose atoms are held, is 13.1 Å away across the Al3Sc. The learned potential PET-MAD proposed forms at the interface from 57 starts, and from more in a second search. r²SCAN relaxed 4 of those forms, mostly the likeliest to be lowest. The perfect crystal, in a cell of 108 sites, was searched likewise. Throughout, the perfect crystal included, the guest is an added atom. It may prefer another sort of site, which isn't compared here. A guest beside a vacancy wasn't tried, and a large one may lie lower there. Nor was it tried on the sites of the TaN or inside that, where it may lie lower. Relaxations ran to 0.015 eV/Å, looser than the program's default, on 4 k-points with a Gaussian smearing of 0.25 eV. Each energy is a single point on 28 k-points, at a smearing of 0.15 eV, with a search for lower electronic states, extrapolated to no smearing. In those the program solves a few k-points and interpolates to the rest, which isn't its default, and the search's trials take a coarser mesh. The other cells' meshes are about as dense. The other methods are such single points on r²SCAN's lowest structures, scaled to their own volume of Al3Sc: PBEsol (480 eV, lengths × 0.9961) and RPBE (480 eV, lengths × 1.0128). Neighbours are an element's atoms up to 1.25 times as far as its nearest. A Bader charge is left out where the program warned that the basins are ill-defined. A segregation energy is a form's energy less that of the guest's lowest form in the perfect crystal, so a negative one means that the interface binds it. Whether the guest would dissolve or precipitate isn't tested.", "known_errors": "In our tests on 6 cases at interfaces, twice the area moved the lowest segregation energy by 0.04 eV on average (8% of the mean size, and at most 0.11 eV), and the change in the work of separation by 0.07 eV on average (8% of the mean size, and at most 0.18 eV). Harder searches on other potentials found a form over 0.05 eV lower, in the bulk or at the interface, in none of 20 random cases, and on the faces in 4 of 20. None of those tests had a compound wire or SiO2. An added guest in a conducting compound has many forms. ", "lab_check": "Too few measurements could be compared to pass or fail our segregation energies at interfaces. Against the only one, a loosely measured enthalpy at Al's interface with Al₂O₃, r²SCAN bound the guest too weakly, by 57% of the measured size.", "clean_interface": {"method": "r²SCAN", "surface_cells_of_wire_and_partner": [1, 4], "angle_between_their_shortest_lattice_vectors_deg": 0.0, "wire_strain_percent": 0, "partner_principal_strains_percent": [-1.6, -1.6], "wire_thickness_A": 13.1, "partner_thickness_A": 9.9, "wire_atoms_in_a_full_layer": 12, "wire_atoms_added_at_the_interface": 0, "wires_outer_layers": [{"atoms": 12, "spacing_from_the_partners_first_layer_A": 1.2}], "pairs_across_the_interface": {"Al-N": {"shortest_A": 2.01, "within_2.3_A": {"pairs_per_nm2": 31.1, "mean_A": 2.02}}, "Al-Ta": {"shortest_A": 3.06, "within_3.49_A": {"pairs_per_nm2": 31.1, "mean_A": 3.08}}, "Sc-N": {"shortest_A": 2.17, "within_2.89_A": {"pairs_per_nm2": 10.4, "mean_A": 2.17}}, "Sc-Ta": {"shortest_A": 3.2, "within_4.08_A": {"pairs_per_nm2": 10.4, "mean_A": 3.2}}}, "work_of_separation_J_m2": 5.52, "work_of_parting_one_layer_within_the_wire_J_m2": 2.63, "found_by": "learned potentials' searches over translations and the number of the wire's formula units, with the lowest forms relaxed in r²SCAN. The orientation and termination were chosen, and the interface was kept sharp."}, "in_the_perfect_crystal": [{"form": "interstitial", "r²SCAN": {"nearest_site_of_the_clean_cell_A": 2.04, "guest_to_neighbours_A": {"Al": [2.08, 2.08, 2.08, 2.08], "Sc": [2.21, 2.21]}, "guest_Voronoi_volume_A3": 9.5, "largest_move_of_the_host_A": 0.17, "guest_Bader_charge_e": -3.5}}, {"form": "interstitial", "r²SCAN": {"nearest_site_of_the_clean_cell_A": 1.1, "guest_to_neighbours_A": {"Al": [2.02, 2.24, 2.25, 2.25, 2.25]}, "guest_Voronoi_volume_A3": 11.6, "largest_move_of_the_host_A": 0.92, "above_the_lowest_eV": 0.64}}], "at_the_interface": [{"form": "interstitial, 4.2 Å from the plane", "such_places_per_nm2": 10.37, "r²SCAN": {"nearest_site_of_the_clean_cell_A": 2.01, "guest_to_neighbours_A": {"Al": [2.07, 2.07, 2.07, 2.07], "Sc": [2.21, 2.21]}, "guest_Voronoi_volume_A3": 9.5, "largest_move_of_the_host_A": 0.19, "segregation_energy_eV": -0.02}}, {"form": "interstitial, 2.2 Å from the plane", "such_places_per_nm2": 10.37, "r²SCAN": {"nearest_site_of_the_clean_cell_A": 1.04, "guest_to_neighbours_A": {"Al": [2.04, 2.21, 2.21, 2.32, 2.33], "Sc": [2.63, 2.99, 3.0, 3.13]}, "guest_Voronoi_volume_A3": 11.7, "largest_move_of_the_host_A": 1.01, "segregation_energy_eV": 0.14}}, {"form": "interstitial, 3.6 Å from the plane", "such_places_per_nm2": 10.37, "r²SCAN": {"nearest_site_of_the_clean_cell_A": 1.13, "guest_to_neighbours_A": {"Al": [2.03, 2.26, 2.26, 2.27, 2.27], "Sc": [2.78, 2.92, 2.93, 2.93]}, "guest_Voronoi_volume_A3": 11.6, "largest_move_of_the_host_A": 0.9, "segregation_energy_eV": 0.26}}, {"form": "interstitial, 1.9 Å from the plane", "such_places_per_nm2": 10.37, "r²SCAN": {"nearest_site_of_the_clean_cell_A": 1.88, "guest_to_neighbours_A": {"Al": [2.08, 2.08, 2.09, 2.1], "Sc": [2.18, 2.24], "N": [2.62]}, "guest_Voronoi_volume_A3": 9.6, "largest_move_of_the_host_A": 0.3, "guest_Bader_charge_e": -3.45, "segregation_energy_eV": 0.32}}], "lowest_form": {"segregation_energy_eV": {"r²SCAN": -0.02, "PBEsol": -0.01, "RPBE": -0.03}, "agreement": "In r²SCAN, PBEsol and RPBE the value is within 0.05 eV of zero."}, "cohesion": {"method": "The cell is parted between its two materials by 13 Å of vacuum, with a dipole correction, and relaxed. The change in the work of separation is the guest's energy on the faces less that in its lowest form at the interface (Rice and Wang's measure), so a positive one strengthens it and a negative one embrittles it. This is ideal brittle parting, with no plasticity, and it matters only as far as the guest gathers there. r²SCAN relaxed 4 of the potential's forms on the faces. The two materials stay joined at the cell's second interface.", "lab_check": "This sort missed its lab check, of the sign of a guest's effect on adhesion. With the guest in the lowest form that counted on either face, r²SCAN (in some cases r²SCAN+rVV10) had the right sign in 12 of 13 cases where it lowers a measured adhesion, and in 6 of 11 where it raises one (3 of 11 before we found values on oxides' faces unsound, and stopped counting them). With the guest kept on the wire's face those were 9 of 13 and 9 of 11. Most of the measurements are loose, and a bare face can be far more reactive than a real one.", "doubts": ["Some of these results are doubtful; see the notes after them."], "with_the_guest_on_the_face_of_the_wire": {"form": "added, 0.3 Å beyond the outermost plane of the face of Al3Sc", "r²SCAN": {"guest_to_neighbours_A": {"Al": [2.08, 2.08, 2.08], "Sc": [2.67, 3.25, 3.26, 3.26]}, "largest_move_of_the_host_A": 0.37, "guest_Bader_charge_e": -2.51, "change_in_work_function_eV": -0.01, "segregation_energy_eV": -1.09}, "change_in_work_of_separation_eV_per_guest": {"r²SCAN": -1.07, "PBEsol": -0.82, "RPBE": -0.79}, "at_this_coverage": {"r²SCAN": {"J_m2": -0.2, "percent_of_the_clean_work": -3.6}}, "agreement": "The methods agree on the sign. In r²SCAN, PBEsol and RPBE it lowers the work of this parting, which isn't the easiest. They span 0.28 eV, or 26% of the largest."}, "with_the_guest_on_the_face_of_the_other_material": {"form": "added, 0.5 Å beyond the outermost plane of the face of TaN", "r²SCAN": {"guest_to_neighbours_A": {"N": [1.48, 1.48, 1.48]}, "largest_move_of_the_host_A": 0.28, "guest_Bader_charge_e": 2.19, "change_in_work_function_eV": -0.22, "segregation_energy_eV": -3.46}, "change_in_work_of_separation_eV_per_guest": {"r²SCAN": -3.44, "PBEsol": -3.46, "RPBE": -2.92}, "at_this_coverage": {"r²SCAN": {"J_m2": -0.64, "percent_of_the_clean_work": -11.5}}, "agreement": "The methods agree on the sign. In r²SCAN, PBEsol and RPBE it lowers the work of separation of the interface. They span 0.54 eV, or 16% of the largest."}, "notes_on_the_results": {"doubts": ["The clean Al3Sc parts more easily within itself, so this isn't where the joint would break, and its own atoms may also gain by staying on the other face.", "So its faces are metastable, and the value of a guest that disturbs them is unsure by up to about 1.4 eV."]}}, "structure": {"about": "The lowest form at the interface, relaxed in r²SCAN, in Å, from the guest outwards. The interface is normal to z.", "cell": [[8.669, 5.005, 0.0], [-8.669, 5.005, 0.0], [-2.89, 1.668, 22.965]], "atoms": "B 0.00 0.00 0.00; Al -1.45 0.84 -1.21; Al 0.00 -1.68 -1.21; Al -0.01 1.67 1.24; Al 1.44 -0.85 1.23; Sc 1.57 0.91 -1.26; Sc -1.58 -0.91 1.26; Al -2.91 -1.68 -1.20; Al 2.91 1.68 1.21; Al 0.03 3.38 -1.22; Al 0.01 0.00 -3.60; Al 2.95 -1.67 -1.22; Al -2.95 1.66 1.24; Al -0.04 -3.39 1.24; Al -0.05 -0.03 3.64; Sc 1.43 -2.51 3.47; Sc -1.46 2.49 3.47; Al 1.45 -4.14 -1.17; Al -1.46 4.14 1.19; Sc -4.33 0.84 -1.13; Sc -1.44 -4.17 -1.14; Sc 1.43 4.16 1.18; Sc 4.32 -0.84 1.18; Al -2.86 -0.02 -3.55; Al -1.44 -2.47 -3.55; Sc -1.42 2.51 -3.55; Sc 1.47 -2.49 -3.55; Al 4.39 0.82 -1.20; Al -4.39 -0.82 1.21; Al -2.86 -0.02 3.65; Al -1.45 -2.47 3.65; Al 2.91 -0.03 3.61; Al 1.44 2.54 3.61; Al 1.45 2.55 -3.60; Al 2.94 -0.02 -3.60; N 1.44 0.83 4.71; N -1.46 0.80 4.82; N -0.04 -1.66 4.82; N -2.87 -1.66 4.83; N 0.02 3.34 4.81; N 2.91 -1.66 4.81; Sc -4.33 -2.50 3.47; Al 5.76 1.61 1.21; Al -5.76 -1.62 -1.20; Al 0.01 -4.98 -3.55; Sc 4.33 2.50 -3.54; Al 1.46 -0.87 -5.89; Al -0.02 1.69 -5.90; Al 0.04 4.97 3.61; Al 4.36 -2.51 -3.55; Al -5.81 1.67 1.19; Al 5.81 -1.68 -1.17; Al -4.35 2.55 3.61; Sc -1.44 -0.83 -6.00; Ta -0.01 1.67 6.20; Ta 1.44 -0.84 6.20; Ta -1.45 -0.84 6.23; N -4.35 0.83 4.71; N 4.32 0.80 4.80; N 2.85 3.35 4.80; N -2.93 3.35 4.81; Al -2.86 1.68 -5.88; Al 0.03 -3.32 -5.88; Al 5.72 -0.03 3.62; Al -5.77 0.01 -3.55; Al 5.79 0.00 -3.55; Al 2.93 1.69 -5.90; Al -5.84 -0.04 3.62; Ta 2.88 1.66 6.20; Ta -2.90 1.67 6.20; Ta -0.01 -3.34 6.20; Al 2.88 -3.32 -5.88; Al -4.33 -0.86 -5.88; Al -2.91 -3.32 -5.88; Sc 4.35 -0.84 -6.00; Ta -1.45 4.16 6.20; Ta -4.34 -0.84 6.20; Ta 1.44 4.16 6.22; Ta 4.32 -0.84 6.22; N 1.44 0.83 7.65; N -1.45 0.84 7.66; N 0.00 -1.68 7.66; Sc 1.44 0.83 -8.15; N -0.01 3.33 7.66; N 2.88 -1.68 7.66; N -2.90 -1.68 7.66; Al -1.45 0.80 -8.40; Al -0.03 -1.66 -8.40; Ta 5.77 1.66 6.20; Ta -5.79 1.66 6.20; N 7.21 0.82 4.71; N -7.23 0.79 4.81; N 2.89 3.33 7.66; N 4.33 0.83 7.66; N -4.34 0.83 7.65; N -2.89 3.33 7.66; Al -2.87 -1.66 -8.40; Al 0.02 3.35 -8.40; Al 2.91 -1.66 -8.40; Ta -0.01 1.66 9.10; Ta 1.44 -0.84 9.10; Ta -1.45 -0.84 9.11; Sc -4.34 0.83 -8.15; Al 7.23 -0.85 -5.88; Sc -7.22 -0.82 -6.00; Al 2.86 3.35 -8.40; Al 4.33 0.80 -8.40; Al 1.44 -4.21 -8.40; N -0.05 1.69 -9.53; N 1.44 -0.89 -9.53; Ta 2.88 1.66 9.10; Ta -2.90 1.66 9.10; Ta -0.01 -3.34 9.10; N -1.45 -0.84 -9.60; N -2.85 1.69 -9.53; N 0.04 -3.32 -9.53; Ta -1.45 4.17 9.10; Ta 1.44 4.17 9.10; Ta 4.33 -0.84 9.10; N 2.93 1.69 -9.53; Ta -4.34 -0.84 9.10; Al 5.75 -1.66 -8.40; N 2.84 -3.32 -9.53; N -4.34 -0.89 -9.53; N 7.22 0.83 7.65; N -7.23 0.83 7.66; N 1.44 4.17 -9.60; N 4.33 -0.84 -9.60; N 1.44 0.83 10.54; N -1.45 0.83 10.55; N 0.00 -1.67 10.55; Ta 5.77 1.66 9.10; Ta -5.79 1.66 9.10; Sc 7.22 0.83 -8.15; Ta 0.00 0.00 -10.97; N -0.01 3.33 10.55; N 2.88 -1.67 10.55; N -2.90 -1.67 10.55; N 5.73 1.69 -9.53; Ta 1.44 2.49 -10.97; Ta 2.88 0.00 -10.97; Ta -2.90 0.00 -10.97; Ta -1.45 -2.51 -10.97; Ta -1.45 2.50 -10.97; Ta 1.44 -2.51 -10.97; N 2.89 3.33 10.55; N 4.33 0.83 10.55; N -4.34 0.83 10.54; N -2.89 3.33 10.55; N 7.22 -0.89 -9.53; Ta 4.33 -2.51 -10.97; Ta 4.33 2.50 -10.97; Ta 5.78 0.00 -10.97; Ta -5.78 0.00 -10.97; N 7.22 0.83 10.54; N -7.23 0.83 10.55; Ta 8.66 0.00 -10.97"}, "run_times": ["relaxations with the learned potential PET-MAD, which propose the guest's sites, 4 runs (108 to 156 atoms): 151 to 269 s each on 16 vCPUs (AMD EPYC, Intel Xeon).", "r²SCAN relaxation, 20 runs (108 to 157 atoms): 79 to 1,238 s each on 8 vCPUs (AMD EPYC, Intel Xeon).", "r²SCAN single point, with a search for lower electronic states, in the DFT code, 3 runs (108 to 109 atoms): 355 to 1,056 s each on 8 vCPUs (AMD EPYC, Intel Xeon).", "PBEsol stresses of the perfect crystal, for its lattice, in the DFT code (4 atoms): 5 s on 16 vCPUs (AMD EPYC).", "PBEsol single point, with a search for lower electronic states, in the DFT code, 2 runs (108 to 109 atoms): 137 to 221 s each on 8 vCPUs (AMD EPYC, Intel Xeon).", "RPBE stresses of the perfect crystal, for its lattice, in the DFT code (4 atoms): 5 s on 16 vCPUs (AMD EPYC).", "RPBE single point, with a search for lower electronic states, in the DFT code, 2 runs (108 to 109 atoms): 166 to 266 s each on 8 vCPUs (AMD EPYC, Intel Xeon).", "r²SCAN single point, with a search for lower electronic states, in the DFT code, 4 runs (156 to 157 atoms): 735 to 1,284 s each on 16 vCPUs (AMD EPYC, Intel Xeon).", "r²SCAN single point, with a search for lower electronic states, in the DFT code, 4 runs (157 atoms): 47 to 195 s each on one H100.", "PBEsol single point, with a search for lower electronic states, in the DFT code, 4 runs (157 atoms): 24 to 54 s each on one H100.", "PBEsol single point, with a search for lower electronic states, in the DFT code, 2 runs (156 atoms): 28 to 46 s each on one H200.", "RPBE single point, with a search for lower electronic states, in the DFT code, 4 runs (157 atoms): 31 to 128 s each on one H100.", "RPBE single point, with a search for lower electronic states, in the DFT code, 2 runs (156 atoms): 23 to 92 s each on one H200.", "r²SCAN single point, with a search for lower electronic states, in the DFT code (156 atoms): 187 s on one H200."]}